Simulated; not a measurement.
{"property": "capture of carriers at a defect's level", "host": "monoclinic HfO₂", "formula": "HfO2", "space_group": "P2_1/c", "defect": "an interstitial B", "symbol": "B_i", "level": "(+3/+2)", "method": "Every value is calculated by DFT, and not measured, in our plane-wave PAW DFT code. Each is under its method's name: the screened hybrid HSE06; DD-r²SCAN, which is r²SCAN with a share of 1/ε∞ = 0.22 of unscreened exact exchange; the middle-range hybrid HISS; or plain r²SCAN, whose gap is too narrow. The cell has 144 sites, on r²SCAN's lattice, with one mean-value k-point and smooth cutoffs centred on 510 eV (HSE06 and HISS) and 540 eV (DD-r²SCAN and r²SCAN). Each charge's start came from a search of many sites, shapes and spins in r²SCAN and HSE06. HSE06 relaxed those starts. To find two states that a downhill path joins, one charge's structure is then given the other charge and relaxed. Each method relaxed both states at those spins, and followed each along the line through the minima, with closed shells kept unpolarised. Lower electronic states were searched for at both minima's structures, and not at the other points. The points take a looser SCF tolerance than the default, which moved a test's energy by under 0.2 meV. Where the carrier leaves its orbital on the defect, the difference of the two curves is extended as a straight line. Levels have Kumagai and Oba's correction (Phys. Rev. B 89, 195205), and count from that method's own band edges. The ions beyond the cell are added, as a second vibration that a point charge displaces, to the relaxation energies, Huang–Rhys factors, light, barriers and cross-sections. Cross-sections follow Alkauskas, Yan and Van de Walle (Phys. Rev. B 90, 075202), on each method's anharmonic curves. All take HSE06's electron–phonon coupling with the bands within 26 meV of the edge, uncorrected for the cell's charge, and a point charge's Sommerfeld factor at HSE06's harmonic mean mass. That analysis is by our own code. There is no spin–orbit coupling, dispersion term, vibrational entropy or narrowing of the gap by vibrations.", "lab_check": {"result": "This kind missed most of the marks that were set before it was compared with measurements. Only its levels passed. The figures are HSE06's, mostly for Si, Ge and GaN, and no gate oxide or silicon nitride was checked.", "levels": "Passed in HSE06 and DD-r²SCAN, and missed in the other two. 55 of 57 were found, and missed by 0.13 eV on average (10% of the gap), and by up to 0.67. DD-r²SCAN's missed by 0.13, HISS's by 0.18 and r²SCAN's by 0.28. Differences within a host missed by 0.14 eV, which is 90% of their mean size, though those over 0.2 eV had the right sign in 93% of pairs. The only three in oxides (Ga₂O₃ and ZnO) were all about 0.4 eV too shallow (34 to 71% of their depth). HSE06's gaps of GaN and AlN are 8% too narrow, and the other hybrids' 5 to 16% too wide. Oxides' gaps may be further off.", "relaxation_energies": "Missed. 20 were too large by 0.17 eV on average (53% of the measured mean), as an offset and not a factor, and the other hybrids' were larger still. In GaN about 0.07 eV of that comes from how the measured ones are defined. Changes within a host were good to 28%, and those over 0.1 eV had the right sign in 96% of pairs. Ten phonon energies were 37% too low, largely as they leave out the ions beyond the cell.", "light": "Missed. All 16 energies were too low, by 0.45 eV on average (17%; DD-r²SCAN's missed by 12% and HISS's by 11%) and by up to 1.3 in ZnO, though changes over 0.2 eV within a host all had the right sign. Ten widths in GaN were within 11% on average, but their order was unreliable.", "cross_sections": "Missed badly. 30 of 44 got a value. The 16 that release under three times their relaxation energy were off by a median factor of 10, and by up to 10⁵. The other 14 were off by a median factor of about 6,000, and by up to 10¹⁰ or more, nearly all too low, as were all 7 at attractive centres.", "barriers": "Missed. The cross-sections' own had a value for only 11, which missed by 0.02 eV on average, or as much as their size. Of the 16 classical barriers on the curves, 8 were under 0.1 eV, and the rest were 0.12 to 2.3 eV. So a high barrier or a small cross-section here doesn't show that the real capture is slow."}, "known_error": "A random sample, of 69 levels of 25 defects, was repeated in HSE06 in a cell about twice as large, at one k-point. In gaps over 2 eV the levels moved by 0.3% of the gap on average, the relaxation energies by 1.5% of their mean and the barriers by 5% of theirs. In narrower gaps those were 1.3%, 7% and 27%, the last mostly in a few cases. Cross-sections typically moved under twofold, but at worst by over 10⁵ (in Ge). By the later, fuller set of those repeats, about one in nine distances between the minima, and one in seven Huang–Rhys factors, moved by 10% or more. Searching 26 crossings in all coordinates changed their barriers by about 20% of their mean, and lowered 5 by over 0.1 eV. In a small cell, VASP's HSE06 repeated 172 sums of the two relaxation energies to 0.3% of their mean in the wider gaps, and to 0.5% in the narrower. In one more it ended in another electronic state, and was 55% higher. A barrier that rests on an extended curve is rough. Searching 47 defects again, with three times the random moves, found a state that was over 0.1 eV lower at 5 of their 154 stable charges (3%), all in oxides.", "definitions": "Q is the mass-weighted distance along the straight line from the higher charge's minimum (x = 0) to the lower's (x = 1). A charge's relaxation energy is its energy at the other's structure above its own minimum. Its phonon energy is from the cell's curvature along Q about that minimum, and its Huang–Rhys factor counts the phonons in its relaxation. A barrier on the curves is the least classical energy at which the two states meet, with the carrier at its band's edge. Tunnelling or a crossing off the line can make a real activation energy far lower, and a repulsive centre's field adds to it. Marcus's is (released − λ)²/4λ, for the mean relaxation energy λ, where the two are within twofold. A capture is inverted if it releases more than the final charge's relaxation energy. Light's energies are vertical ones, between the level and that band's edge. They're given where they lie in the gap and both charges keep the carrier on the defect, and don't show that it glows. A width is at half height, for a Gaussian. It takes one vibration along the line for all those in the cell, and so is narrower than they would give wherever soft and stiff ones both take part. A cross-section is for direct capture by many phonons alone, into one final structure, and is the coefficient over √(3kT/m), with the density-of-states mass. It leaves out capture through excited or hydrogen-like states, other vibrations, Auger capture and light, so a real one can be far larger. The carrier is taken to be in its band, though many oxides trap holes by themselves. A host's atom between the sites, with an empty site beside it, has sometimes just swung aside by about 1 Å, with its bonds whole. A small v is a vacancy.", "notes_with_values_in_HSE06_unless_they_name_another_method": ["In this host HSE06 traps a hole with no defect, about 0.11 eV from its band's edge. So a defect binds one only by as much as its level is deeper than that.", "Some of these results are doubtful; see the notes after them."], "band_gap_eV": {"HSE06": 5.72, "DD-r²SCAN": 6.58, "HISS": 6.58, "r²SCAN": 4.59}, "level_above_valence_band_eV": {"HSE06": 4.15, "DD-r²SCAN": 4.57, "HISS": 4.77, "r²SCAN": 3.32}, "distance_between_the_minima_u½Å": {"HSE06": 3.19, "DD-r²SCAN": 3.21, "HISS": 3.21, "r²SCAN": 3.2}, "longest_move_of_an_atom_Å": {"HSE06": 0.44, "DD-r²SCAN": 0.44, "HISS": 0.45, "r²SCAN": 0.44}, "part_of_each_relaxation_energy_from_ions_beyond_the_cell_eV": 0.28, "states": [{"charge": 3, "net_spin_μB": 0, "structure_in_HSE06": "One B lies between the sites, with 3 O at 1.36 to 1.38 Å and 3 Hf at 2.51 to 2.57 Å.", "relaxation_energy_eV": {"HSE06": 2.08, "DD-r²SCAN": 2.19, "HISS": 2.27, "r²SCAN": 1.99}, "phonon_energy_meV": {"HSE06": 36, "DD-r²SCAN": 37, "HISS": 37, "r²SCAN": 36}, "Huang_Rhys_factor": {"HSE06": 53.0, "DD-r²SCAN": 55.0, "HISS": 56.0, "r²SCAN": 51.0}}, {"charge": 2, "net_spin_μB": 1, "structure_in_HSE06": "One B lies between the sites, with 3 O at 1.43 to 1.48 Å and 3 Hf at 2.59 to 2.71 Å.", "relaxation_is_a_rough_one_from_an_extended_curve_in": "HSE06, DD-r²SCAN, HISS and r²SCAN", "relaxation_energy_eV": {"HSE06": 1.59, "DD-r²SCAN": 1.8, "HISS": 1.85, "r²SCAN": 1.84}, "phonon_energy_meV": {"HSE06": 43, "DD-r²SCAN": 45, "HISS": 46, "r²SCAN": 42}, "Huang_Rhys_factor": {"HSE06": 34.0, "DD-r²SCAN": 37.0, "HISS": 38.0, "r²SCAN": 41.0}}], "electron_capture": {"reaction": "B_i(+3) + e⁻ → B_i(+2)", "centre": "attractive", "energy_released_eV": {"HSE06": 1.57, "DD-r²SCAN": 2.01, "HISS": 1.8, "r²SCAN": 1.27}, "barrier_rests_on_an_extended_curve_in": "HSE06, DD-r²SCAN, HISS and r²SCAN", "barrier_on_the_curves_eV": {"HSE06": 0.0, "DD-r²SCAN": 0.01, "HISS": 0.0, "r²SCAN": 0.05}, "Marcus's_barrier_eV": {"HSE06": 0.01, "DD-r²SCAN": 0.0, "HISS": 0.01, "r²SCAN": 0.05}, "absorbed_light_that_frees_the_carrier_eV": {"HSE06": 3.64, "DD-r²SCAN": 4.21, "HISS": 4.07, "r²SCAN": 3.26}, "doubts_on_the_cross_section": "A value over 2.7e-14 cm² passes what s-wave scattering allows at 300 K, so it only shows that the capture is very fast.", "direct_multiphonon_cross_section_at_300_K_cm²": {"HSE06": 3.2e-12, "DD-r²SCAN": 2.5e-12, "HISS": 2.9e-12, "r²SCAN": 4.6e-13}, "its_range_among_the_hybrids_in_decades": 0.1, "in_HSE06": {"coupling_eV_per_u½Å": 0.063, "coupling_taken_at": "B_i(+2)", "Sommerfeld_factor_at_300_K": 31.0, "coefficient_at_300_K_cm³_per_s": 3e-05, "cross_section_cm²": {"150 K": 7.3e-12, "450 K": 1.8e-12}, "its_activation_energy_near_300_K_eV": -0.03}}, "hole_capture": {"reaction": "B_i(+2) + h⁺ → B_i(+3)", "centre": "repulsive", "energy_released_eV": {"HSE06": 4.15, "DD-r²SCAN": 4.57, "HISS": 4.77, "r²SCAN": 3.32}, "Marcus's_barrier_eV": {"HSE06": 0.73, "DD-r²SCAN": 0.83, "HISS": 0.89, "r²SCAN": 0.26}, "emitted_light_eV": {"HSE06": 2.08, "DD-r²SCAN": 2.37, "HISS": 2.5, "r²SCAN": 1.33}, "its_width_at_0_K_eV": {"HSE06": 0.7, "DD-r²SCAN": 0.73, "HISS": 0.75, "r²SCAN": 0.68}, "doubts_on_the_cross_section": "A point charge overstates the repulsion of so heavy or weakly screened a carrier.", "direct_multiphonon_cross_section_at_300_K_cm²": {"HSE06": "under 1e-24", "DD-r²SCAN": "under 1e-24", "HISS": "under 1e-24", "r²SCAN": 1.5e-23}, "in_HSE06": {"coupling_eV_per_u½Å": 0.043, "coupling_taken_at": "B_i(+2)", "Sommerfeld_factor_at_300_K": 6.9e-06}}, "agreement_between_methods": {"the_level_lies": {"in the gap's upper half": "HSE06, DD-r²SCAN, HISS and r²SCAN"}, "the_lower_barrier_on_the_curves_is": {"the electron's": "HSE06, DD-r²SCAN, HISS and r²SCAN"}, "the_electron's_capture_is": {"not inverted": "HSE06, HISS and r²SCAN", "inverted": "DD-r²SCAN"}, "the_hole's_capture_is": {"inverted": "HSE06, DD-r²SCAN, HISS and r²SCAN"}, "range_of_λ_among_the_hybrids_as_percent_of_its_mean": 11}, "atoms_in_HSE06": {"orbital_that_takes_the_carrier": "By Löwdin's projections at x = 0.5 and one k-point, which can make like atoms differ, it has 32% on B1 (mostly p), 16% on Hf5 (mostly d), 6% on Hf4 (mostly d) and 5% on O2 (mostly p), and 3% on the half of the atoms that is furthest from the defect.", "bonds_and_near_distances_that_change_most_Å_from_+3_to_+2": ["Hf3–B1 2.571 → 2.709", "Hf3–O2 2.381 → 2.265", "O3–Hf6 2.849 → 2.951", "O3–B1 1.381 → 1.480", "Hf1–B1 2.506 → 2.595", "O5–Hf7 2.165 → 2.076"], "columns": "atom | place at x = 0, in Å from the defect's middle | move to x = 1, in Å | moments at x = 0 and 1, in μB | Bader charges likewise", "nearest_atoms": ["B1 | 0.00 0.00 0.00 | 0.15 -0.26 -0.33 | 0.00 0.35 | 2.40 1.80", "O1 | -0.80 0.87 -0.67 | 0.01 -0.12 -0.07 | 0.00 0.05 | -1.55 -1.53", "O2 | -0.38 -1.30 0.12 | -0.09 -0.12 0.11 | 0.00 0.08 | -1.55 -1.53", "O3 | 1.07 0.48 0.73 | 0.01 -0.09 -0.09 | 0.00 0.05 | -1.56 -1.54", "O4 | -1.43 0.15 1.85 | -0.03 0.03 0.03 | 0.00 0.00 | -1.37 -1.37", "Hf1 | -2.45 -0.53 0.07 | 0.05 0.03 0.01 | 0.00 0.02 | 2.75 2.75", "Hf2 | 0.86 2.33 -0.51 | -0.03 -0.07 0.02 | 0.00 0.02 | 2.73 2.75", "O5 | 1.83 0.61 -1.65 | 0.10 0.07 -0.05 | 0.00 0.06 | -1.41 -1.40", "Hf3 | 0.32 -0.95 2.37 | -0.03 0.03 -0.07 | 0.00 0.01 | 2.74 2.76", "Hf4 | 3.03 -0.48 -0.04 | -0.02 0.01 -0.03 | 0.00 0.04 | 2.77 2.76", "Hf5 | 1.18 -0.89 -3.07 | -0.01 0.02 0.08 | 0.00 0.14 | 2.78 2.72", "Hf6 | 2.61 1.78 2.74 | 0.01 -0.01 0.00 | 0.00 0.00 | 2.78 2.77", "Hf7 | 3.43 1.69 -2.64 | 0.03 0.02 -0.02 | 0.00 0.01 | 2.78 2.77"]}, "curves_in_HSE06": {"columns": "x | Q in u½Å | the cell's energy in eV above its own minimum, of B_i(+3) | of B_i(+2). Brackets mark a point that the curve leaves out, as one charge's electrons are changing their state there or before it, and a dash one that wasn't obtained.", "points": ["-1.38 | -4.41 | 2.587 | –", "-0.99 | -3.17 | 1.385 | –", "-0.63 | -2.02 | 0.585 | –", "-0.29 | -0.93 | 0.128 | (1.281)", "0.00 | 0.00 | 0.000 | (1.101)", "0.25 | 0.80 | 0.102 | 0.852", "0.50 | 1.60 | 0.423 | 0.464", "0.75 | 2.40 | 0.983 | 0.132", "1.00 | 3.19 | 1.791 | 0.000", "1.26 | 4.04 | 2.908 | 0.170", "1.49 | 4.76 | 4.066 | 0.608", "1.74 | 5.56 | 5.498 | 1.398", "2.01 | 6.41 | 7.176 | 2.590"]}, "host_crystal": {"primitive_cell_Å": ["5.1136 0.0000 -0.0068", "0.0000 5.1816 0.0000", "-0.8647 0.0000 5.2237"], "supercell_matrix": [[-1, 2, -1], [1, 2, 1], [2, -1, -1]], "nearest_image_Å": 12.4, "means_over_directions_in_r²SCAN": {"optical_permittivity": 4.55, "static_permittivity": 17.6, "mean_longitudinal_optical_phonon_meV": 83}, "masses_of_one_band_and_valley_in_HSE06": {"electron": {"density_of_states": 1.6, "harmonic_mean": 1.3}, "hole": {"density_of_states": 3.1, "harmonic_mean": 2.7}}}, "notes_on_the_results": {"notes_with_values_in_HSE06_unless_they_name_another_method": ["This B_i(+3) lies 0.17 eV above the lowest that was found at that charge, and so is metastable. The level between the two charges' lowest states is at 4.32 eV from the valence band's edge.", "B_i(+2) is never the lowest charge (a negative U), by at least 0.40 eV: +3 and +1 are equal at 3.92 eV from the valence band's edge.", "In r²SCAN the carrier changes its orbital on the defect between the minima. The curves keep to one orbital, so barriers beyond that change are less sure."]}, "run_times": ["HSE06 relaxation and search for lower electronic states in our DFT code, 4 runs (145 atoms): 27 to 54 s each on one H200.", "HSE06 in our DFT code: both charges' relaxations, the points of both curves, and the searches for lower electronic states (145 atoms): 213 s on one H100.", "HSE06 relaxation of the perfect supercell, and band edges in the primitive cell, in our DFT code (144 atoms): 19 s on one H200.", "HSE06 electron–phonon couplings with the band edges in our DFT code (145 atoms): 152 s on one H200.", "DD-r²SCAN in our DFT code: both charges' relaxations, the points of both curves, and the searches for lower electronic states (145 atoms): 275 s on one H200.", "DD-r²SCAN relaxation of the perfect supercell, and band edges in the primitive cell, in our DFT code (144 atoms): 17 s on one H200.", "HISS in our DFT code: both charges' relaxations, the points of both curves, and the searches for lower electronic states (145 atoms): 241 s on one H200.", "HISS relaxation of the perfect supercell, and band edges in the primitive cell, in our DFT code (144 atoms): 49 s on one H200.", "r²SCAN in our DFT code: both charges' relaxations, the points of both curves, and the searches for lower electronic states (145 atoms): 1,193 s on 32 vCPUs (Intel Xeon).", "r²SCAN relaxation of the perfect supercell, and band edges in the primitive cell, in our DFT code (144 atoms): 20 s on 32 vCPUs (AMD EPYC)."]}